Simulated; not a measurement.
{"formula": "Zr3Cu9Al2", "space_group": "Immm", "property": "orbital make-up of the electronic states", "method": {"name": "r²SCAN, with Löwdin's projections of the states", "program": "our DFT code", "known_error": "In our tests on 61 crystals, our DFT code and VASP agreed within 0.05 eV on a centre and 1 point on a share nine times in ten, but another choice of orbitals often changes a share by 10 to 60% of itself, and typically moves a centre by 0.1 eV, or by 0.3 for an early metal's d and 0.7 for a metal's p."}, "notes": ["Our DFT code projects the states on free atoms' orbitals, made orthogonal by Löwdin's method, and our own script averages over energy, so counts and shares are approximate.", "A shell's centre is the mean energy of the middle 80% of its filled states, over all its element's atoms, and its marks are the means around their 10% and 90% points. Its count includes its share of the bonds, so a formally empty shell has one too.", "Energies are from the Fermi level, and states are counted down to −12 eV, or −17 for Zr 4d and Al 3p. A shell may have gaps between its marks, so its centre is a mean and needn't be a level. Weight in a distant band can pull a mark far out, and the centre too.", "Densities of states are of both spins, and are converged to about 5%, except beside narrow peaks and in dips. Those at the Fermi level are averaged over about 0.1 eV, so beside a steep edge they take in its tail.", "The rest of the states lies in shells that aren't named, such as most elements' outer s, or in no orbital, as between the atoms. Most metals' empty p shells aren't projected on, so their neighbours' counts and shares take in part of that weight."], "values": {"filled_shells": {"Zr 4d": {"electrons_per_atom": 3.2, "centre_eV": -2.22, "lower_mark_eV": -5.2, "upper_mark_eV": -0.2}, "Cu 3d": {"electrons_per_atom": 9.7, "centre_eV": -3.4, "lower_mark_eV": -4.5, "upper_mark_eV": -2.2}, "Al 3p": {"electrons_per_atom": 2.7, "centre_eV": -3.43, "lower_mark_eV": -6.6, "upper_mark_eV": -0.5}}, "states_at_the_fermi_level_per_eV_per_atom": 0.63, "mean_states_per_eV_per_atom_in_ranges_from_the_fermi_level": {"−1.5 to 0 eV": 0.55, "−0.3 to 0 eV": 0.6, "0 to 0.3 eV": 0.68, "0 to 1.5 eV": 0.51}, "shares_at_the_fermi_level_percent": {"Zr 4d": 52, "Cu 3d": 15, "Al 3p": 11, "the rest": 22}, "states_at_the_fermi_level_per_eV_per_atom_of_its_element": {"Zr 4d": 1.54, "Cu 3d": 0.14, "Al 3p": 0.5}}, "structure": {"cell": {"a": 4.116, "b": 8.187, "c": 12.057}, "sites": [["Zr", "2a", 0, 0, 0], ["Zr", "4i", 0, 0, 0.2853], ["Cu", "2d", 0.5, 0, 0.5], ["Cu", "8l", 0, 0.2886, 0.1362], ["Cu", "8l", 0, 0.3558, 0.3373], ["Al", "4h", 0, 0.1817, 0.5]], "relaxed_in": "r²SCAN", "starting_structure": "a calculated one from the Alexandria database"}, "ground_state": {"method": "r²SCAN", "program": "our DFT code", "energy_above_hull_meV_per_atom": 99, "magnetic_order": "none"}, "notes_on_the_results": {"notes": ["Within 1.5 eV of the Fermi level the density of states, per eV and atom and averaged over about 0.1 eV, is highest (0.70) at +0.20 eV. Within 1.5 eV of the Fermi level it is lowest (0.33) at +1.00 eV."]}, "run_times": {"this_property": ["Our DFT code, r²SCAN single point with density of states, 2 runs (14 atoms, 18×18×18 k-mesh for the density of states, spin-polarised): 7.7 min (10×10×10 k-mesh) and 19 min (15×15×15 k-mesh) on 16 vCPUs (Intel Xeon)."]}}